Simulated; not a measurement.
{"formula": "PtSiSb", "space_group": "Pbca", "property": "point defect", "of": {"defect": "Ge on Sb's site"}, "method": {"name": "r²SCAN supercell at one k-point, searched from several starting structures in PBEsol, corrected for its size, and set against HSE06's band edges", "program": "VASP 6.6.1, with our DFT code for the band edges and the permittivity, and pydefect 0.10.1 for the correction", "known_error": "Twenty-four acceptors' levels were 0.26 eV from measured ones on average, and mostly too deep; formation energies were 0.5 eV off for Schottky and Frenkel pairs, nearly all in halides, and a like calculation of neutral oxygen vacancies was 0.8 eV off."}, "notes": ["Charges from +1 to −1 were calculated, in a supercell of 96 atoms whose images lie 12.8 Å apart. There, at one mean-value k-point, away from Γ, VASP relaxed eight defect structures with PBEsol, and then, with r²SCAN, the best at each charge that the defect held. A relaxation stops, often at its first step in the second functional, once it is predicted to gain under 4 meV more in the first or 8 meV in the second, and that gain is counted. One that runs out of steps may have up to 50 meV left. The size correction (after Kumagai and Oba) uses a static permittivity of 27 to 30 by axis, from our DFT code's perturbation theory with r²SCAN. That functional gives this crystal a direct gap of only 0.39 eV, so the permittivity is a rough one, from a coarse k-mesh that avoids the points of high symmetry.", "This method can miss carriers that trap themselves on low-spin Co in its oxides, so it may miss one on Pt here, and a shallow level may in truth be deep.", "Only the nearest neighbours are listed, so longer bonds may be left out."], "caution": "The crystal's structure or ground state is in some doubt; see the notes after the results.", "structure": {"cell": {"a": 6.358, "b": 6.375, "c": 11.552}, "sites": [["Pt", "8c", 0.0114, 0.1188, 0.1064], ["Si", "8c", 0.1449, 0.7344, 0.5739], ["Sb", "8c", 0.1161, 0.0066, 0.3271]], "relaxed_in": "r²SCAN", "starting_structure": "a measured one from the Crystallography Open Database"}, "values": {"host_band_gap_eV": 0.38, "stable_charges": [0, -1], "transition_levels": [{"charges": "0/-1", "above_valence_band_eV": 0.0, "below_conduction_band_eV": 0.38, "kind": "shallow acceptor"}], "formation_energy_with_fermi_level_at_valence_band_top_eV": {"0": 0.6, "-1": 0.6}, "formation_energy_with_fermi_level_in_mid_gap_eV": 0.41, "growth_for_these_energies": {"favours_the_defect": "most", "chemical_potentials_from_elements_at_0_K_eV": {"Ge": 0.0, "Sb": -0.18}, "in_equilibrium_with": ["elemental Ge", "solid PtSi from the Materials Project"]}}, "ground_state": {"method": "r²SCAN", "program": "our DFT code", "energy_above_hull_meV_per_atom": 0, "magnetic_order": "none"}, "notes_on_the_results": {"notes": ["Aligned by the mean electrostatic potential, HSE06's valence-band top lies 0.17 eV below r²SCAN's, and its conduction-band bottom level with r²SCAN's, whose gap is 0.21 eV with the supercell's settings. These values leave out spin–orbit coupling, which widens the ground state's gap by 0.02 eV. Unless it is said below, a deep level stays put while those edges move, so its depth changes by that edge's shift.", "The level (0/−1) is shallow: no deeper state of its hole was found by a search that began in PBEsol, and a hydrogen-like model with a calculated band mass of 0.22 free-electron masses binds it by under 0.01 eV.", "At a charge of −1, it has 1 Si at 2.47 Å and 3 Pt at 2.67 Å, where Sb had 1 Si at 2.61 Å and 3 Pt at 2.72 Å.", "The remaining notes are on the crystal's structure and ground state.", "The ground state's band edges weren't searched for again with spin–orbit coupling, so its gap with that may be too wide.", "Without spin–orbit coupling, a narrow gap in r²SCAN of a compound of Sb, Te, Hg or Tl can be too wide as well as too narrow."]}, "run_times": {"this_property": ["Our DFT code, r²SCAN single point (24 atoms, 18 k-points): 10 s on 4 vCPUs (AMD EPYC).", "Our DFT code, HSE06 single point with band energies, 3 runs (24 atoms, 54 k-points): from 5.7 min (bands at 14 k-points) to 9.5 min (bands at 15 k-points) on 32 vCPUs (AMD EPYC), summing to 22 min.", "Our DFT code, r²SCAN single point with band energies (24 atoms, 75 k-points, bands at 4 k-points): 38 s on 4 vCPUs (AMD EPYC).", "Our DFT code, r²SCAN DFPT permittivity and Born charges with their ground state (24 atoms, 18 k-points): 25 min on 4 vCPUs (AMD EPYC).", "Our DFT code, r²SCAN DFPT Γ-point phonons with their ground state (24 atoms, 18 k-points): 31 min on 16 vCPUs (AMD EPYC).", "pydefect, finite-size charge corrections, 7 runs: 2 to 3 s each on 4 vCPUs (AMD EPYC), summing to 15 s.", "Its runs, timed or not, include those on the perfect crystal, and any on an element, but not those behind its hull of competing phases."]}}